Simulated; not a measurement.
{"formula": "TaVO5", "space_group": "P2_1/c", "property": "point defect", "of": {"defect": "Ti on Ta's site", "site": ["Ta", "4e", 0.4413, 0.7486, 0.7991]}, "method": {"name": "HSE06 supercell at one k-point, with the atoms held where r²SCAN left them after a search in PBEsol, and corrected for its size", "program": "VASP 6.6.1, with our DFT code for the band gap and the permittivities, and pydefect 0.10.1 for the correction", "known_error": "Only two deep acceptors' levels were checked, which were 0.06 and 0.13 eV deeper than measured."}, "notes": ["VASP then ran HSE06 on six of the defect's structures and on the perfect cell, with the atoms held. Those are the states that were stable in r²SCAN or might become so, with any other spin that lay lowest in PBEsol but that neither of the two could hold, and the hybrid hasn't tested any other charge. The valence-band top is the perfect cell's highest level, moved by r²SCAN's step from its k-point to the true top, and the gap of 3.6 eV is HSE06's by our DFT code. These values leave out spin–orbit coupling, which hardly changes the ground state's gap.", "Where Ti has a partly filled d or f shell, its levels are less sure, since its structures and spins come from semilocal functionals, and a hybrid too can misplace such a shell.", "Only the nearest neighbours are listed, so longer bonds may be left out.", "In such a compound of Ta and V, HSE06's gap may be too wide as well as too narrow, and the levels' depths err with it.", "The remaining notes are on the crystal's structure and ground state.", "In our tests on thirteen oxides of pentavalent V, the gap in r²SCAN was from 13% narrower than the measured one to 30% wider, and more often wider."], "caution": "Some of these results are doubtful; see the notes after them.", "values": {"host_band_gap_eV": 3.6, "stable_charges": null, "transition_levels": [{"charges": "+2/-1", "above_valence_band_eV": null, "below_conduction_band_eV": null}]}, "structure": {"cell": {"a": 13.778, "b": 5.53, "c": 13.901, "beta": 120.34}, "sites": [["Ta", "4e", 0.0587, 0.2472, 0.3578], ["Ta", "4e", 0.4413, 0.7486, 0.7991], ["V", "4e", 0.1544, 0.7406, 0.562], ["V", "4e", 0.3457, 0.2424, 0.9076], ["O", "4e", 0.0054, 0.5197, 0.2604], ["O", "4e", 0.0768, 0.7452, 0.1268], ["O", "4e", 0.1194, 0.5251, 0.9724], ["O", "4e", 0.128, 0.0237, 0.9925], ["O", "4e", 0.2045, 0.248, 0.3654], ["O", "4e", 0.2953, 0.7425, 0.1611], ["O", "4e", 0.3749, 0.522, 0.3669], ["O", "4e", 0.378, 0.0234, 0.3509], ["O", "4e", 0.423, 0.2371, 0.5499], ["O", "4e", 0.4971, 0.0192, 0.757]], "relaxed_in": "r²SCAN", "starting_structure": "a calculated one from the Materials Project"}, "ground_state": {"method": "r²SCAN", "program": "our DFT code", "energy_above_hull_meV_per_atom": 0, "magnetic_order": "none"}, "notes_on_the_results": {"notes": ["Charges from +3 to −1 were calculated, in a supercell of 112 atoms whose images lie 11.1 Å apart. There, at one mean-value k-point, away from Γ, VASP relaxed 17 defect structures with PBEsol, and then, with r²SCAN, the best at each charge that the defect held. A relaxation stops, often at its first step in the second functional, once it is predicted to gain under 4 meV more in the first or 8 meV in the second, and that gain is counted. One that runs out of steps may have up to 50 meV left. The size correction (after Kumagai and Oba) uses a static permittivity of 25 to 44 by axis. Of two sites it is on the one that is lowest at a charge of −1, by 0.00 eV in PBEsol. Its other charges were started only there, and on another site its levels may differ.", "The study in r²SCAN has these doubts. The closed shell at a charge of +1 came out unstable beside a stable open one, from whose structure it wasn't started. So a lower form or spin of it may have been missed, and its energy and levels aren't settled. The hybrid ran only on its structures, so a level beside a charge of +1 isn't settled here either.", "As the Fermi level rises through the gap, the defect's charge seems to go from +2 to −1. (+2/−1) isn't settled, and came out 1.27 eV above the valence-band top and 2.33 eV below the conduction-band bottom. It takes more than one electron at once (negative U), and there the charge +1 lies 0.62 eV higher and 0 lies 0.46 eV higher.", "Counting from the valence-band top, the study from r²SCAN's energies, in the same gap, has (+3/+2) at 0.16 eV; (+2/−1) at 1.13 eV. Not all of that study's levels are settled.", "At a charge of −1, it has 6 O at 1.86 to 2.04 Å, where Ta had 6 O at 1.90 to 2.05 Å. At a charge of +2, with one unpaired electron and 92% of the atoms' spin on two O, it has 6 O at 1.82 to 2.17 Å, where Ta had 6 O at 1.90 to 2.05 Å, and lies 0.5 Å off the site, and one O atom has moved 1.2 Å off its site, and two O have formed a bond of 1.34 Å.", "At a charge of +2, HSE06 leaves a force of 1.5 eV/Å, net of any in the perfect cell, on an atom, so that state might gain up to some tenths of an eV by relaxing."]}, "run_times": {"this_property": ["Our DFT code, HSE06 single point (56 atoms, 8 k-points): 3.6 min on 32 vCPUs (AMD EPYC).", "Our DFT code, r²SCAN single point with band energies (56 atoms, 30 k-points, bands at 4 k-points): 22 s on 16 vCPUs (AMD EPYC).", "Our DFT code, r²SCAN DFPT Γ-point phonons, permittivity and Born charges with their ground state (56 atoms, 16 k-points, further k-points of its own for the field's response): 8.1 min on 16 vCPUs (AMD EPYC).", "pydefect, finite-size charge corrections, 29 runs: 2 to 6 s each on 4 vCPUs, summing to 75 s.", "Its runs, timed or not, include those on the perfect crystal, and the semilocal search for the defect's structures."]}}